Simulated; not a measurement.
{"material": "amorphous Si₀.₇Al₀.₃O₁.₅₉N₀.₁₈ on monolayer MoS₂", "family": "amorphous insulators on monolayer channels", "design": {"channel": "MoS2", "host": "Si", "guest": "Al", "share": 0.3, "nitrogen": 0.1}, "what": "one periodic stack of amorphous Si₀.₇Al₀.₃O₁.₅₉N₀.₁₈ and monolayer MoS₂, with two interfaces", "formula": "Al14Mo12H8N8O79S24Si33", "method": "A stack is periodic, with one perfect trigonal prismatic sheet of 12 formula units between the two faces of a film of the insulator. The film was melted and quenched alone by the learned potential PET-MAD, with every mass set to 25 u, and four hydrogens on each face, which extra anions balance (two H₂O in an oxide). Restraints kept it within 21 Å, the anions apart, and each hydrogen on an anion near its face. That potential, with D3's dispersion, laid the sheet on the film and set the stack's height. Then r²SCAN+rVV10 relaxed its atoms for up to about eight steps at Γ, and r²SCAN at one other k-point lined up the sheet and the film's middle by the potentials at their atoms. The insulator's edges are medians over 6 cells of the glass alone, which PET-MAD quenched and r²SCAN relaxed. They are from PBE0 with 1/ε∞ of exact exchange, in one snapshot of PET-MAD's zero-point and 300 K vibrations. The sheet is cut from the 2H crystal, as r²SCAN+rVV10 relaxes that. Its edges are the free sheet's in HSE06, each moved as spin–orbit coupling moves r²SCAN's. The code is our DFT code, but for the crystal, the spin–orbit shifts and the glass's ε∞, which are VASP's.", "check_against_measurements": {"summary": "This method failed its check, against 20 barriers for holes by photoemission on MoS₂ and WS₂ of one or more layers. A change of insulator was 1.31 eV off (root mean square), where 0.5 was allowed and predicting no change gives 1.28. The values were 1.0 eV off, and the worst, one each of TiO₂ and ZnO, 2.5 eV. Three changes of channel on silica were 0.95 eV off, against 0.57. Six conduction edges by internal photoemission were from 0.4 eV too low to 1.4 eV too high. These figures are from before hydrogen was tethered to the anions in the melt. The channel's gap, which the barrier for electrons subtracts, is unchecked, as are the density, the permittivity and the bonds.", "properties": {}}, "caveats": ["The barriers rest on the dipoles of the film's faces, which the potential and the assumed amount of hydrogen set, and the standard errors leave that out. The potential feels no long-range field, and nothing keeps a film unpolarised. So a stack's barriers are for the film's middle, between faces whose own can differ by 2 eV. An insulator that is grown on a sheet may meet it quite differently, and its screening of the sheet's gap isn't included.", "A stack has a gap if r²SCAN gives it over 0.3 eV at its one k-point. The others are averaged in, and the mean is unsound if they are the majority.", "By our own rule, a cell is partly crystallised if its cations' strongest Bragg peak is over half a perfect crystal's. Glassy ones have 0.15 to 0.4 of it, and some lie between.", "The hybrid's gaps of these glasses can miss those of real films by about 2 eV either way. Silica's is 9.9 eV against a measured 8.9 (Afanas'ev and Stesmans, 2000).", "The quick quench leaves defects in some films, such as molecules of water, or silicon with under four anions."], "against_photoemission": "This very pair wasn't compared. In the check's SiO₂ on monolayer MoS₂, the insulator's conduction edge over the channel's valence edge is 1.41 eV above one group's measured value. In the check's SiO₂ on multilayer MoS₂, the insulator's conduction edge over the channel's valence edge is 0.97 eV above one group's measured value. Nitrogen moves the valence edge, and this design may miss by another amount.", "this_stack": {"electron_barrier_ev": 2.458, "hole_barrier_ev": 3.545, "r2scan_gap_at_one_k_point_ev": 1.782}, "mean_of_all_stacks": {"electron_barrier_ev": 2.873, "hole_barrier_ev": 3.122, "percent_with_a_gap": 93.75}, "partly_crystallised": false, "strongest_bragg_peak_of_the_cations": 0.228, "closest_pair_across_without_hydrogen": {"atoms": "S–O", "angstrom": 3.0}, "hydrogens_on_no_anion": 0, "oxygens_with_two_or_more_hydrogens": 0, "silicons_with_under_four_anions": 0, "quench_ps": 13.8, "structure_from_learned_potential": {"lattice_angstrom": [[11.0, 0.0, 0.0], [-5.5, 9.526, 0.0], [0.0, 0.0, 27.291]], "sites_fractional": [["Mo", 0.1825, 0.6894, 0.0661], ["S", 0.8478, 0.3563, 0.009], ["S", 0.8501, 0.3557, 0.1229], ["Mo", 0.3492, 0.0227, 0.0666], ["S", 0.0144, 0.6894, 0.01], ["S", 0.0163, 0.6897, 0.1237], ["Mo", 0.1828, 0.19, 0.0654], ["S", 0.8501, 0.8575, 0.0102], ["S", 0.8492, 0.8578, 0.1235], ["Mo", 0.3494, 0.5233, 0.0657], ["S", 0.0155, 0.1895, 0.0083], ["S", 0.0178, 0.1938, 0.1212], ["Mo", 0.5169, 0.8566, 0.0661], ["S", 0.1835, 0.5244, 0.0086], ["S", 0.1825, 0.5225, 0.1225], ["Mo", 0.5159, 0.3561, 0.0665], ["S", 0.1822, 0.0212, 0.0093], ["S", 0.1828, 0.0245, 0.1234], ["Mo", 0.6826, 0.6898, 0.0665], ["S", 0.3506, 0.357, 0.0088], ["S", 0.3487, 0.357, 0.1227], ["Mo", 0.8492, 0.0243, 0.0661], ["S", 0.5171, 0.6902, 0.0092], ["S", 0.515, 0.6895, 0.123], ["Mo", 0.6828, 0.1891, 0.0662], ["S", 0.3502, 0.8569, 0.0096], ["S", 0.35, 0.856, 0.1231], ["Mo", 0.8489, 0.5223, 0.0666], ["S", 0.5157, 0.1893, 0.0096], ["S", 0.5163, 0.1895, 0.1234], ["Mo", 0.016, 0.8565, 0.0669], ["S", 0.6824, 0.5223, 0.0099], ["S", 0.6827, 0.5232, 0.1236], ["Mo", 0.0161, 0.3573, 0.0649], ["S", 0.6826, 0.0231, 0.0092], ["S", 0.6827, 0.0234, 0.1232], ["O", 0.9152, 0.026, 0.3891], ["N", 0.8897, 0.9261, 0.5618], ["Si", 0.0834, 0.7924, 0.261], ["O", 0.5282, 0.9475, 0.6757], ["Si", 0.4821, 0.7998, 0.4832], ["O", 0.5717, 0.6911, 0.7616], ["O", 0.2556, 0.8615, 0.67], ["O", 0.639, 0.2523, 0.3782], ["O", 0.6149, 0.1829, 0.5406], ["Si", 0.0726, 0.4816, 0.7801], ["O", 0.0142, 0.6268, 0.2609], ["O", 0.9026, 0.1943, 0.5405], ["O", 0.0931, 0.0946, 0.2969], ["Al", 0.3347, 0.9875, 0.2754], ["Si", 0.2902, 0.284, 0.6152], ["O", 0.7079, 0.3765, 0.4681], ["Al", 0.5986, 0.5471, 0.5636], ["N", 0.1536, 0.7437, 0.9002], ["O", 0.5355, 0.4202, 0.2314], ["Si", 0.5254, 0.4637, 0.3528], ["Al", 0.791, 0.0133, 0.5468], ["Si", 0.9551, 0.9749, 0.2665], ["O", 0.804, 0.5926, 0.7438], ["O", 0.7439, 0.7606, 0.3905], ["N", 0.97, 0.3503, 0.629], ["O", 0.1877, 0.9277, 0.4904], ["O", 0.3853, 0.6731, 0.524], ["Si", 0.8439, 0.7949, 0.5186], ["Si", 0.0374, 0.0056, 0.5959], ["Si", 0.3037, 0.7896, 0.8011], ["Si", 0.5051, 0.5635, 0.6457], ["N", 0.1848, 0.7329, 0.5607], ["O", 0.6363, 0.9278, 0.3625], ["O", 0.5983, 0.1359, 0.8055], ["Si", 0.6623, 0.0539, 0.6451], ["O", 0.2233, 0.8761, 0.2288], ["Si", 0.7873, 0.6908, 0.8552], ["Si", 0.1064, 0.8237, 0.8584], ["N", 0.4215, 0.9125, 0.4869], ["O", 0.169, 0.8761, 0.3145], ["O", 0.6852, 0.6646, 0.5177], ["O", 0.7625, 0.6933, 0.9131], ["O", 0.3978, 0.1595, 0.2559], ["Si", 0.8517, 0.57, 0.7984], ["O", 0.0964, 0.4782, 0.7221], ["O", 0.4608, 0.9818, 0.3092], ["Si", 0.8036, 0.0059, 0.3475], ["O", 0.8842, 0.4313, 0.3291], ["Al", 0.1095, 0.5512, 0.4145], ["O", 0.2165, 0.8762, 0.8082], ["O", 0.942, 0.7223, 0.5243], ["O", 0.8001, 0.0726, 0.6719], ["O", 0.1301, 0.4575, 0.5466], ["O", 0.4824, 0.7273, 0.4336], ["O", 0.9245, 0.4747, 0.7936], ["Al", 0.5324, 0.9971, 0.5404], ["O", 0.7094, 0.5296, 0.8318], ["O", 0.8369, 0.9107, 0.735], ["Si", 0.5967, 0.9996, 0.8286], ["O", 0.5014, 0.594, 0.3485], ["O", 0.3626, 0.8083, 0.7463], ["Si", 0.1084, 0.8156, 0.5331], ["O", 0.6399, 0.9143, 0.5084], ["Si", 0.7086, 0.8358, 0.7761], ["Si", 0.3974, 0.3051, 0.2615], ["N", 0.9474, 0.7171, 0.8341], ["O", 0.4004, 0.1951, 0.808], ["O", 0.5482, 0.4927, 0.6946], ["O", 0.5347, 0.411, 0.4078], ["Al", 0.9704, 0.3336, 0.3376], ["O", 0.761, 0.4696, 0.6601], ["Si", 0.1396, 0.2688, 0.771], ["O", 0.1445, 0.9803, 0.8735], ["O", 0.6446, 0.656, 0.6157], ["O", 0.6743, 0.9592, 0.7872], ["O", 0.6146, 0.3286, 0.7426], ["O", 0.0279, 0.1999, 0.7204], ["Si", 0.339, 0.9894, 0.4588], ["Si", 0.5095, 0.1853, 0.772], ["Si", 0.9774, 0.3441, 0.567], ["O", 0.3908, 0.2199, 0.6262], ["Si", 0.8933, 0.8757, 0.4103], ["Si", 0.706, 0.3465, 0.5254], ["O", 0.8143, 0.9262, 0.2993], ["O", 0.8532, 0.4026, 0.5587], ["Al", 0.0884, 0.3613, 0.6769], ["Si", 0.72, 0.3689, 0.3306], ["O", 0.8117, 0.1571, 0.3365], ["Al", 0.2559, 0.8701, 0.6082], ["O", 0.0675, 0.3416, 0.803], ["O", 0.6743, 0.4855, 0.3282], ["N", 0.9759, 0.098, 0.2242], ["O", 0.6554, 0.242, 0.2889], ["Si", 0.2159, 0.6205, 0.5266], ["O", 0.1062, 0.6704, 0.3758], ["O", 0.7606, 0.8049, 0.8277], ["Si", 0.3892, 0.9226, 0.7048], ["O", 0.1977, 0.6223, 0.8074], ["Al", 0.2305, 0.0753, 0.8214], ["N", 0.4355, 0.161, 0.4571], ["Al", 0.5809, 0.7463, 0.3828], ["O", 0.6596, 0.2042, 0.6364], ["Al", 0.5141, 0.193, 0.5963], ["Al", 0.6147, 0.0865, 0.3377], ["O", 0.2608, 0.3043, 0.2385], ["Si", 0.1044, 0.2254, 0.2617], ["O", 0.2243, 0.3342, 0.6567], ["O", 0.287, 0.9281, 0.403], ["Si", 0.6845, 0.4698, 0.7098], ["Al", 0.4358, 0.5475, 0.7342], ["O", 0.2947, 0.3948, 0.7566], ["O", 0.121, 0.9136, 0.5863], ["O", 0.1586, 0.1685, 0.582], ["Si", 0.9143, 0.0391, 0.6967], ["O", 0.4204, 0.4512, 0.5967], ["O", 0.4052, 0.3376, 0.32], ["O", 0.4373, 0.8659, 0.8376], ["O", 0.1276, 0.1313, 0.7938], ["O", 0.4185, 0.0062, 0.5873], ["O", 0.0548, 0.3899, 0.3927], ["O", 0.9993, 0.0075, 0.6544], ["O", 0.0661, 0.3298, 0.2884], ["O", 0.6813, 0.0341, 0.8797], ["O", 0.0173, 0.8506, 0.3919], ["O", 0.9655, 0.8387, 0.2515], ["O", 0.8889, 0.8853, 0.4688], ["O", 0.4222, 0.0692, 0.7298], ["Al", 0.8204, 0.374, 0.63], ["O", 0.6579, 0.9974, 0.5901], ["Si", 0.1451, 0.8303, 0.3738], ["O", 0.4126, 0.6089, 0.6764], ["O", 0.6162, 0.3946, 0.5614], ["O", 0.1538, 0.6124, 0.4725], ["Si", 0.5645, 0.2902, 0.4301], ["H", 0.5857, 0.5152, 0.243], ["H", 0.5649, 0.2171, 0.2724], ["H", 0.9677, 0.5643, 0.2887], ["H", 0.9032, 0.1028, 0.2034], ["H", 0.2342, 0.7954, 0.9236], ["H", 0.1084, 0.6389, 0.9032], ["H", 0.6388, 0.0439, 0.9091], ["H", 0.7539, 0.7709, 0.9251]]}, "structure_after_r2scan": {"lattice_angstrom": [[11.0, 0.0, 0.0], [-5.5, 9.526, 0.0], [0.0, 0.0, 27.291]], "sites_fractional": [["Mo", 0.2041, 0.7396, 0.0692], ["S", 0.87, 0.4066, 0.0117], ["S", 0.8714, 0.4056, 0.1264], ["Mo", 0.3708, 0.0725, 0.0694], ["S", 0.0362, 0.7391, 0.0125], ["S", 0.0374, 0.7391, 0.1267], ["Mo", 0.2045, 0.2393, 0.0689], ["S", 0.8713, 0.9059, 0.012], ["S", 0.8699, 0.9052, 0.1259], ["Mo", 0.3707, 0.5726, 0.0687], ["S", 0.0382, 0.2396, 0.0114], ["S", 0.0388, 0.2421, 0.1252], ["Mo", 0.5378, 0.9057, 0.0688], ["S", 0.2045, 0.5738, 0.0115], ["S", 0.2041, 0.5726, 0.1261], ["Mo", 0.5371, 0.4053, 0.0697], ["S", 0.2043, 0.0721, 0.0121], ["S", 0.2044, 0.0731, 0.1268], ["Mo", 0.7037, 0.7383, 0.069], ["S", 0.3715, 0.4057, 0.0118], ["S", 0.3703, 0.4064, 0.1262], ["Mo", 0.8714, 0.0732, 0.0688], ["S", 0.5378, 0.739, 0.0115], ["S", 0.5371, 0.7388, 0.1261], ["Mo", 0.7042, 0.2394, 0.0691], ["S", 0.3708, 0.9063, 0.0119], ["S", 0.3718, 0.9058, 0.1263], ["Mo", 0.8704, 0.5724, 0.0696], ["S", 0.5371, 0.2392, 0.0122], ["S", 0.5377, 0.2386, 0.1268], ["Mo", 0.0378, 0.9061, 0.0695], ["S", 0.7029, 0.5701, 0.0127], ["S", 0.7038, 0.5726, 0.1269], ["Mo", 0.0377, 0.4069, 0.0684], ["S", 0.7043, 0.0731, 0.0117], ["S", 0.7045, 0.0725, 0.1262], ["O", 0.9072, 0.008, 0.3877], ["N", 0.8833, 0.9111, 0.5605], ["Si", 0.0746, 0.7803, 0.2603], ["O", 0.5229, 0.933, 0.6744], ["Si", 0.4739, 0.7858, 0.4818], ["O", 0.5687, 0.6779, 0.7608], ["O", 0.2511, 0.85, 0.6694], ["O", 0.6287, 0.2371, 0.3781], ["O", 0.6102, 0.1686, 0.5393], ["Si", 0.0663, 0.4694, 0.7794], ["O", 0.0026, 0.6144, 0.2608], ["O", 0.8966, 0.1798, 0.54], ["O", 0.0851, 0.0833, 0.2965], ["Al", 0.327, 0.9728, 0.2747], ["Si", 0.2828, 0.2686, 0.6141], ["O", 0.7006, 0.3638, 0.467], ["Al", 0.592, 0.5316, 0.563], ["N", 0.1566, 0.7359, 0.8995], ["O", 0.5296, 0.4027, 0.2315], ["Si", 0.5156, 0.4477, 0.3518], ["Al", 0.7843, 0.9987, 0.5456], ["Si", 0.948, 0.965, 0.2652], ["O", 0.7967, 0.5817, 0.7445], ["O", 0.7328, 0.7433, 0.3893], ["N", 0.9648, 0.3383, 0.6279], ["O", 0.1818, 0.9152, 0.4907], ["O", 0.3783, 0.66, 0.5229], ["Si", 0.8368, 0.7793, 0.5176], ["Si", 0.0309, 0.9917, 0.5946], ["Si", 0.3009, 0.7771, 0.8006], ["Si", 0.4991, 0.5465, 0.6454], ["N", 0.1777, 0.7187, 0.5605], ["O", 0.6276, 0.9121, 0.3613], ["O", 0.5904, 0.1205, 0.8059], ["Si", 0.657, 0.0408, 0.6441], ["O", 0.2154, 0.861, 0.2286], ["Si", 0.7923, 0.6896, 0.8555], ["Si", 0.1081, 0.8158, 0.858], ["N", 0.4167, 0.9011, 0.4847], ["O", 0.1603, 0.864, 0.3139], ["O", 0.678, 0.6486, 0.5171], ["O", 0.7786, 0.7036, 0.9134], ["O", 0.39, 0.1442, 0.2547], ["Si", 0.8492, 0.5621, 0.7988], ["O", 0.0889, 0.4645, 0.7212], ["O", 0.4528, 0.9667, 0.3085], ["Si", 0.7952, 0.9906, 0.3465], ["O", 0.8752, 0.4168, 0.3299], ["Al", 0.1053, 0.5392, 0.4138], ["O", 0.2183, 0.868, 0.8077], ["O", 0.9356, 0.7075, 0.5232], ["O", 0.7951, 0.0616, 0.6714], ["O", 0.1237, 0.444, 0.5453], ["O", 0.473, 0.7115, 0.4324], ["O", 0.9188, 0.464, 0.7932], ["Al", 0.5268, 0.9833, 0.5389], ["O", 0.7113, 0.5259, 0.8342], ["O", 0.8332, 0.8973, 0.7333], ["Si", 0.5935, 0.985, 0.8274], ["O", 0.4903, 0.5774, 0.3471], ["O", 0.3594, 0.7959, 0.7457], ["Si", 0.1017, 0.8011, 0.5326], ["O", 0.6321, 0.8995, 0.5075], ["Si", 0.7053, 0.8238, 0.7745], ["Si", 0.389, 0.2893, 0.2607], ["N", 0.9496, 0.7116, 0.8329], ["O", 0.3967, 0.1864, 0.8061], ["O", 0.542, 0.4763, 0.6946], ["O", 0.525, 0.3967, 0.4071], ["Al", 0.9625, 0.3201, 0.3381], ["O", 0.7574, 0.4569, 0.6604], ["Si", 0.1331, 0.2569, 0.7704], ["O", 0.1461, 0.9723, 0.8731], ["O", 0.6394, 0.6384, 0.6155], ["O", 0.6693, 0.9469, 0.7845], ["O", 0.6147, 0.3159, 0.7429], ["O", 0.0222, 0.1872, 0.7197], ["Si", 0.3319, 0.9782, 0.4584], ["Si", 0.5057, 0.1723, 0.7714], ["Si", 0.9712, 0.3304, 0.5661], ["O", 0.3833, 0.2042, 0.6249], ["Si", 0.8831, 0.8573, 0.4089], ["Si", 0.6993, 0.3319, 0.5241], ["O", 0.8062, 0.9129, 0.2978], ["O", 0.8467, 0.3887, 0.5574], ["Al", 0.0831, 0.3492, 0.6758], ["Si", 0.711, 0.3546, 0.3307], ["O", 0.804, 0.1428, 0.3367], ["Al", 0.25, 0.8573, 0.6076], ["O", 0.0604, 0.3292, 0.8023], ["O", 0.6655, 0.471, 0.328], ["N", 0.9692, 0.0905, 0.2241], ["O", 0.6481, 0.2272, 0.289], ["Si", 0.2091, 0.6074, 0.5259], ["O", 0.1072, 0.6592, 0.3744], ["O", 0.7608, 0.7979, 0.8262], ["Si", 0.3853, 0.9097, 0.704], ["O", 0.1922, 0.6103, 0.8061], ["Al", 0.2282, 0.0669, 0.8208], ["N", 0.4279, 0.1503, 0.4585], ["Al", 0.5703, 0.7298, 0.3812], ["O", 0.6533, 0.1905, 0.6355], ["Al", 0.5076, 0.1788, 0.5948], ["Al", 0.6069, 0.0722, 0.3367], ["O", 0.2543, 0.2931, 0.2383], ["Si", 0.0981, 0.2156, 0.2617], ["O", 0.2168, 0.3186, 0.6556], ["O", 0.2782, 0.9199, 0.4023], ["Si", 0.6807, 0.4571, 0.7101], ["Al", 0.4308, 0.5351, 0.7339], ["O", 0.288, 0.3834, 0.7558], ["O", 0.1137, 0.8989, 0.5859], ["O", 0.1517, 0.1544, 0.5803], ["Si", 0.9095, 0.0274, 0.6956], ["O", 0.4136, 0.4359, 0.5959], ["O", 0.3962, 0.3196, 0.3194], ["O", 0.4356, 0.8494, 0.8368], ["O", 0.1231, 0.1204, 0.7934], ["O", 0.4129, 0.9918, 0.5861], ["O", 0.0456, 0.3759, 0.3935], ["O", 0.9938, 0.9964, 0.6529], ["O", 0.0618, 0.3204, 0.2894], ["O", 0.6837, 0.0195, 0.8771], ["O", 0.0046, 0.8275, 0.3912], ["O", 0.9596, 0.8297, 0.2499], ["O", 0.8789, 0.868, 0.4674], ["O", 0.42, 0.0573, 0.7287], ["Al", 0.8144, 0.3609, 0.6293], ["O", 0.6524, 0.9833, 0.5892], ["Si", 0.1383, 0.817, 0.3729], ["O", 0.4077, 0.594, 0.6758], ["O", 0.6092, 0.3784, 0.561], ["O", 0.1468, 0.6014, 0.4718], ["Si", 0.5555, 0.2766, 0.4296], ["H", 0.5572, 0.5006, 0.2321], ["H", 0.5596, 0.2031, 0.2713], ["H", 0.9589, 0.5522, 0.2888], ["H", 0.8981, 0.0968, 0.2027], ["H", 0.2336, 0.7891, 0.9241], ["H", 0.1056, 0.6315, 0.9051], ["H", 0.6569, 0.047, 0.9067], ["H", 0.7894, 0.7902, 0.9261]]}, "definitions": "The barrier for holes is the channel's valence edge less the insulator's, and that for electrons is the insulator's conduction edge less the channel's. By our own rule, the glass's valence edge passes over one filled level for every 20 anions, which in oxides usually puts it 0.2 to 0.7 eV under the highest, and with nitrogen can put it further. Its conduction edge passes over up to as many empty levels that are spread over fewer than ten atoms.", "run_times": ["r²SCAN and HSE06 on the channel in our DFT code, 2 runs (3 to 12 atoms): 8 to 30 s each on 16 vCPUs (AMD EPYC, Intel Xeon).", "melt, quench and vibrations of the glass with PET-MAD, 6 runs (119 atoms): 1,341 to 2,160 s each on 4 vCPUs (AMD EPYC, Intel Xeon).", "r²SCAN relaxation of the glass in our DFT code, 6 runs (119 atoms): 107 to 405 s each on 16 vCPUs (AMD EPYC, Intel Xeon).", "levels of the glass in our DFT code, once with HSE06 and twice with dielectric-dependent PBE0, 6 runs (119 atoms): 224 to 442 s each on 16 vCPUs (AMD EPYC, Intel Xeon).", "melt and quench of the film with PET-MAD, 16 runs (142 atoms): 2,195 to 3,516 s each on 4 vCPUs (AMD EPYC).", "relaxation of the sheet on the film with PET-MAD and D3, 16 runs (178 atoms): 545 to 875 s each on 4 vCPUs (AMD EPYC).", "r²SCAN+rVV10 relaxation of the stack in our DFT code, 16 runs (178 atoms): 58 to 179 s each on 16 vCPUs (AMD EPYC, Intel Xeon)."]}